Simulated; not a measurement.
{"formula": "Cs5BiMo4O16", "space_group": "C2/c", "property": "point defect", "of": {"defect": "N on O's site", "site": ["O", "8f", 0.1893, 0.3658, 0.2648]}, "method": {"name": "DD-RSH-CAM supercell at one k-point, with the atoms held where r²SCAN left them after a search in PBEsol, and corrected for its size", "program": "VASP 6.6.1, with our DFT code for the band gap and the permittivities, and pydefect 0.10.1 for the correction", "known_error": "Four deep acceptors' levels were 0.4 to 1.2 eV deeper than measured."}, "notes": ["Only the nearest neighbours are listed, so longer bonds may be left out.", "The remaining notes are on the crystal's structure and ground state.", "With spin–orbit coupling a gap in r²SCAN is usually too narrow, so it needn't be nearer the real one than the gap without."], "caution": "Some of these results are doubtful; see the notes after them.", "values": {"host_band_gap_eV": 6.64, "stable_charges": null, "transition_levels": [{"charges": "+3/+2", "above_valence_band_eV": 0.27, "below_conduction_band_eV": 6.36}, {"charges": "+2/0", "above_valence_band_eV": null, "below_conduction_band_eV": null}, {"charges": "0/-1", "above_valence_band_eV": 3.04, "below_conduction_band_eV": 3.6}]}, "structure": {"cell": {"a": 8.393, "b": 25.449, "c": 10.475, "beta": 109.98}, "sites": [["Cs", "4e", 0, 0.0606, 0.25], ["Cs", "8f", 0.1106, 0.4405, 0.9434], ["Cs", "8f", 0.121, 0.1879, 0.948], ["Bi", "4e", 0, 0.3043, 0.25], ["Mo", "8f", 0.2094, 0.3122, 0.6386], ["Mo", "8f", 0.2247, 0.0725, 0.6468], ["O", "8f", 0.0027, 0.0753, 0.5799], ["O", "8f", 0.0268, 0.31, 0.4829], ["O", "8f", 0.1084, 0.1792, 0.4024], ["O", "8f", 0.1918, 0.363, 0.7453], ["O", "8f", 0.1893, 0.3658, 0.2648], ["O", "8f", 0.1996, 0.4388, 0.4862], ["O", "8f", 0.2119, 0.4809, 0.2419], ["O", "8f", 0.2284, 0.2511, 0.727]], "relaxed_in": "r²SCAN", "starting_structure": "a calculated one from the Materials Project"}, "ground_state": {"method": "r²SCAN", "program": "our DFT code", "energy_above_hull_meV_per_atom": 0, "magnetic_order": "none"}, "notes_on_the_results": {"notes": ["Charges from +3 to −1 were calculated, in a supercell of 104 atoms whose images lie 11.0 Å apart. There, at one mean-value k-point, away from Γ, VASP relaxed 18 defect structures with PBEsol, and then, with r²SCAN, the best at each charge that the defect held. A relaxation stops, often at its first step in the second functional, once it is predicted to gain under 4 meV more in the first or 8 meV in the second, and that gain is counted. One that runs out of steps may have up to 50 meV left. The size correction (after Kumagai and Oba) uses a static permittivity of 7.6 to 14.1 by axis. Of three sites it is on the one that is lowest at a charge of −1, by 0.70 and 0.71 eV in PBEsol. Its other charges were started only there, and on another site its levels may differ. Of the eight sites that O has, only three were calculated.", "VASP then ran DD-RSH-CAM on five of the defect's structures and on the perfect cell, with the atoms held. Those are the states that were stable in r²SCAN or might become so, and the hybrid hasn't tested any other charge. The valence-band top is the perfect cell's highest level, moved by r²SCAN's step from its k-point to the true top, and the gap of 6.6 eV is DD-RSH-CAM's by our DFT code. These values leave out spin–orbit coupling, which narrows the ground state's gap by 0.45 eV. DD-RSH-CAM's share of exact exchange falls from 100% at short range to 32% at long range, which is the inverse of the crystal's electronic permittivity, and is half way between at 0.4 Å. Where a band edge is made of d levels whose shell isn't full, DD-RSH-CAM's gap can be far too wide: by 1 to 3 eV in the monoxides from MnO to NiO (Liu et al., 2020, J. Phys.: Condens. Matter 32, 015502). In our tests it is 0.7 eV too wide in TiO₂, whose shell is empty, and in LiCoO₂, whose cobalt has no moment, it is 6.5 eV where HSE06 gives 4.2.", "The study in r²SCAN has these doubts. The closed shell at a charge of +1 came out unstable beside a stable open one, from whose structure it wasn't started. So a lower form or spin of it may have been missed, and its energy and levels aren't settled. The hybrid ran only on its structures, so a level beside a charge of +1 isn't settled here either.", "As the Fermi level rises through the gap, the defect's charge seems to go from +3 to +2, then 0, then −1. (+3/+2) lies 0.27 eV above the valence-band top and 6.36 eV below the conduction-band bottom. (+2/0) isn't settled, and came out 2.85 eV above the valence-band top and 3.79 eV below the conduction-band bottom. It takes more than one electron at once, but there the charge +1 lies 0.08 eV higher, so near that a negative U isn't shown. (0/−1) lies 3.04 eV above the valence-band top and 3.60 eV below the conduction-band bottom.", "Counting from the valence-band top, the study from r²SCAN's energies, in HSE06's gap of 4.9 eV, has (+2/0) at 1.45 eV; (0/−1) at 1.78 eV. That puts (+2/0) 3.42 eV and (0/−1) 3.09 eV below HSE06's conduction-band bottom. Not all of that study's levels are settled.", "At a charge of −1, it has 1 Mo at 1.84 Å and 1 Bi at 2.11 Å, where O had 1 Mo at 1.84 Å and 1 Bi at 2.20 Å. At a charge of 0, with one unpaired electron and 62% of the atoms' spin on one N, it has 1 Mo at 1.92 Å and 1 Bi at 2.25 Å, where O had 1 Mo at 1.84 Å and 1 Bi at 2.20 Å. At a charge of +2, with one unpaired electron and 84% of the atoms' spin on one N and one O, it has 1 O at 1.34 Å and 1 Mo at 2.01 Å, where O had 1 Mo at 1.84 Å and 1 Bi at 2.20 Å (of which 1 Bi is now 2.53 Å away), and lies 0.4 Å off the site, and one O atom has moved 1.5 Å towards the defect's site. At a charge of +3, it has 1 O at 1.29 Å, where O had 1 Mo at 1.84 Å and 1 Bi at 2.20 Å (of which 1 Bi is now 2.74 Å away and 1 Mo is now 2.08 Å away), and lies 0.7 Å off the site, and 2 O atoms have moved 1.2 to 1.3 Å towards the defect's site.", "At a charge of +3, DD-RSH-CAM leaves a force of 4.3 eV/Å, net of any in the perfect cell, on an atom, so that state might gain up to some tenths of an eV by relaxing.", "That near the valence-band top, and at so high a charge, (+3/+2) may not lie in the gap at all, given the error of the correction for the cell's size.", "In the study in r²SCAN, the last hole at a charge of +3 is bound hardly more deeply, if at all, than one that traps itself in the perfect crystal, which gains 0.84 eV with its self-interaction avoided. So it may belong or pass to the host, and that charge may not be stable.", "The remaining notes are on the crystal's structure and ground state.", "The ground state's band edges weren't searched for again with spin–orbit coupling, so its gap with that may be too wide.", "Without spin–orbit coupling, a wide gap in r²SCAN of an oxide of Bi is typically within about 10% of the measured edge of absorption."]}, "run_times": {"this_property": ["Our DFT code, r²SCAN DFPT permittivity and Born charges with their ground state (52 atoms, 10 k-points, further k-points of its own for the field's response): 2.2 min on 16 vCPUs (Intel Xeon).", "Our DFT code, RPA@r²SCAN dielectric matrix at one q-point with its ground state (52 atoms, 1 k-point, 4,386 empty bands, 100 eV screening cutoff): 9.1 min on 16 vCPUs (Intel Xeon).", "Our DFT code, DD-RSH-CAM single point (52 atoms, 6 k-points): 6.8 min on 32 vCPUs (Intel Xeon).", "Our DFT code, DD-RSH-CAM's screened stand-in single point with band energies (52 atoms, 6 k-points, bands at 1 k-point): 6.4 min on 32 vCPUs (Intel Xeon).", "Our DFT code, r²SCAN single point (52 atoms, 10 k-points): 12 s on 16 vCPUs (AMD EPYC).", "Our DFT code, HSE06 single point with band energies (52 atoms, 6 k-points, bands at 1 k-point): 6.3 min on 32 vCPUs (Intel Xeon).", "Our DFT code, r²SCAN single point with band energies (52 atoms, 20 k-points, bands at 4 k-points): 53 s on 16 vCPUs (Intel Xeon).", "Our DFT code, r²SCAN DFPT Γ-point phonons, permittivity and Born charges with their ground state (52 atoms, 10 k-points, further k-points of its own for the field's response): 4.5 min on 16 vCPUs (AMD EPYC).", "pydefect, finite-size charge corrections, 23 runs: 2 to 4 s each on 4 vCPUs, summing to 69 s.", "Its runs, timed or not, include those on the perfect crystal, and the semilocal search for the defect's structures."]}}